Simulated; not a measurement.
{"formula": "BaYCuTe3", "space_group": "P2_1/m", "property": "band gap", "method": {"name": "HSE06, without phonons or spin–orbit coupling, but for the values that name the coupling", "program": "dft", "known_error": "In our tests on 80 compounds of Cu or Ag, HSE06 missed the measured gap by 0.35 eV on average, and was usually too narrow."}, "notes": ["The change that spin–orbit coupling makes to the gap is from HSE06 made self-consistent with it."], "values": {"band_gap_eV": 1.02, "gap_type": "direct", "valence_top_at": "Γ", "conduction_bottom_at": "Γ", "least_direct_gap_eV": 1.02, "band_gap_with_spin_orbit_eV": 0.86, "least_direct_gap_with_spin_orbit_eV": 0.86}, "structure": {"cell": {"a": 9.343, "b": 4.397, "c": 9.773, "beta": 105.12}, "sites": [["Ba", "2e", 0.1904, 0.25, 0.2472], ["Y", "2e", 0.6745, 0.25, 0.1575], ["Cu", "2e", 0.0754, 0.25, 0.5822], ["Te", "2e", 0.1053, 0.25, 0.864], ["Te", "2e", 0.552, 0.25, 0.8296], ["Te", "2e", 0.7845, 0.25, 0.4757]], "relaxed_in": "r²SCAN+rVV10", "starting_structure": "a calculated one from the Open Quantum Materials Database"}, "ground_state": {"method": "r²SCAN+rVV10", "program": "dft", "energy_above_hull_meV_per_atom": 27, "band_gap_eV": 0.55, "band_gap_with_spin_orbit_eV": 0.47, "magnetic_order": "none"}, "notes_on_the_results": {"notes": ["The remaining notes are on the crystal's structure and ground state.", "The crystal lies 27 meV per atom above another structure of this formula, a measured one (COD 1522271) in space group Cmcm."]}, "run_times": {"this_property": ["HSE06 single point with band energies (12 atoms, 48 k-points, bands at 3 k-points): 26 s on 32 vCPUs (AMD EPYC).", "HSE06 single point (12 atoms, 48 k-points): 20 s on 32 vCPUs (AMD EPYC).", "HSE06 single point (12 atoms, 12 k-points): 11 s on 16 vCPUs (AMD EPYC).", "HSE06+SOC single point (12 atoms, 12 k-points): 85 s on 16 vCPUs (AMD EPYC).", "Together these used 50 vCPU-minutes."]}}